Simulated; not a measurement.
{"formula": "TiNi6Al", "space_group": "P4/mmm", "property": "orbital make-up of the electronic states", "method": {"name": "r²SCAN, with Löwdin's projections of the states", "program": "our DFT code", "known_error": "In our tests on 61 crystals, our DFT code and VASP agreed within 0.05 eV on a centre and 1 point on a share nine times in ten, but another choice of orbitals often changes a share by 10 to 60% of itself, and typically moves a centre by 0.1 eV, or by 0.3 for an early metal's d and 0.7 for a metal's p."}, "notes": ["Our DFT code projects the states on free atoms' orbitals, made orthogonal by Löwdin's method, and our own script averages over energy, so counts and shares are approximate.", "A shell's centre is the mean energy of the middle 80% of its filled states, over all its element's atoms, and its marks are the means around their 10% and 90% points. Its count includes its share of the bonds, so a formally empty shell has one too.", "Energies are from the Fermi level, and states are counted down to −12 eV, or −17 for Ti 3d and Al 3p. A shell may have gaps between its marks, so its centre is a mean and needn't be a level. Weight in a distant band can pull a mark far out, and the centre too.", "Densities of states are of both spins, and are converged to about 5%, except beside narrow peaks and in dips. Those at the Fermi level are averaged over about 0.1 eV, so beside a steep edge they take in its tail.", "The rest of the states lies in shells that aren't named, such as most elements' outer s, or in no orbital, as between the atoms. Most metals' empty p shells aren't projected on, so their neighbours' counts and shares take in part of that weight."], "caution": "The crystal's structure or ground state is in some doubt; see the notes after the results.", "values": {"filled_shells": {"Ti 3d": {"electrons_per_atom": 3.0, "centre_eV": -2.74, "lower_mark_eV": -4.6, "upper_mark_eV": -0.9}, "Ni 3d": {"electrons_per_atom": 8.9, "centre_eV": -2.05, "lower_mark_eV": -3.8, "upper_mark_eV": -0.7}, "Al 3p": {"electrons_per_atom": 2.5, "centre_eV": -4.34, "lower_mark_eV": -7.2, "upper_mark_eV": -1.7}}, "states_at_the_fermi_level_per_eV_per_atom": 0.57, "mean_states_per_eV_per_atom_in_ranges_from_the_fermi_level": {"−1.5 to 0 eV": 1.78, "−0.3 to 0 eV": 0.81, "0 to 0.3 eV": 0.38, "0 to 1.5 eV": 0.59}, "shares_at_the_fermi_level_percent": {"Ni 3d": 88, "Ti 3d": 4, "Al 3p": 2, "the rest": 7}, "states_at_the_fermi_level_per_eV_per_atom_of_its_element": {"Ti 3d": 0.16, "Ni 3d": 0.67, "Al 3p": 0.081}}, "structure": {"cell": {"a": 3.561, "c": 7.034}, "sites": [["Ti", "1a", 0, 0, 0], ["Ni", "1c", 0.5, 0.5, 0], ["Ni", "1d", 0.5, 0.5, 0.5], ["Ni", "4i", 0, 0.5, 0.253], ["Al", "1b", 0, 0, 0.5]], "relaxed_in": "r²SCAN", "starting_structure": "a calculated one from the Materials Project"}, "ground_state": {"method": "r²SCAN", "program": "our DFT code", "energy_above_hull_meV_per_atom": 0, "magnetic_order": "ferromagnetic", "kind_of_order_is_decided_in_this_method": false}, "notes_on_the_results": {"notes": ["Within 1.5 eV of the Fermi level the density of states, per eV and atom and averaged over about 0.1 eV, is highest (2.80) at −1.20 eV. Within 1.5 eV of the Fermi level it is lowest (0.17) at +0.45 eV.", "The remaining notes are on the crystal's structure and ground state.", "The magnetic order is undecided, since the lowest states are too close to rank with confidence. DFT often gives a metal weak moments that the real one lacks, so this one's may not be real."]}, "run_times": {"this_property": ["Our DFT code, r²SCAN single point with density of states (8 atoms, 500 k-points, 3,240-point k-mesh for the density of states, spin-polarised): 32 s on 16 vCPUs (AMD EPYC)."]}}